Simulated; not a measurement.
{"material": "amorphous Si₅₈H₄₂ at 1.881 g/cm³", "nominal_atomic_percent": {"H": 42.0, "Si": 58.0}, "how_its_cells_were_made": "Learned potentials (NEPs) cooled 6 melts of about 143 atoms (starting temperature 2000 to 2200 K) at 4.6 to 310 K/ps, at the stated density. Of several coolings of each, the amorphous one of lowest energy was annealed by the learned potential PET-MAD. The amorphous ones were 6 from NEP89. VASP, in r²SCAN+rVV10 without spin, then relaxed each glass's atoms at 0 K. Springs hindered gas molecules from forming while it was hot. The density is an input. So fast a quench leaves far more dangling bonds than a real film has, and the composition may really crystallise or unmix.", "cells": 6, "density": {"method": "It's an input.", "g_per_cm3": 1.88}, "pressure": {"method": "The static pressure at that density, in r²SCAN+rVV10 by our DFT code.", "known_error": "It was within 1.5 GPa of VASP's in 19 films. It depends on the quench, and isn't a prediction of a deposited film's stress.", "gpa": 2.7}, "thermal_conductivity": {"method": "Calculated by the harmonic theory of Allen and Feldman, in r²SCAN+rVV10 without spin, by our plane-wave PAW DFT code. That relaxed each cell's atoms again at its volume, to 0.003 eV/Å, and found its force constants by perturbation theory, at 500 eV and the k-point (¼, ¼, ¼). They were interpolated to 4×4×4 wavevectors, with the long-ranged forces of the Born charges. Those forces are left out in cells 1 and 5, where the filled and empty levels at that k-point, which may be a defect's, lie within 0.5 eV, and the levels there are smeared by 0.05 eV. A mode's diffusivity sums its couplings to the others by the heat flux, and we gave that sum's delta function a Gaussian's standard deviation of 1.1 meV, which is four spacings of the lower half of the modes. The modes have Bose–Einstein statistics, and the structure is frozen at every temperature. Anharmonicity, the long free paths of sound waves, any electrons' heat and a film's interfaces are left out.", "known_error": "It failed its check, and can read far too low. For 17 films of silicon nitride, silicon and carbon at room temperature, it gave a median 0.7 of the measured value, and 0.4 to 1.0 for eight in ten. It told them apart no better than one constant does. Hydrogenated silicon came out at a third of the measured value, and a bulk diamond-like carbon at under a tenth. Three carbon films read 0.8 to 1.5 at room temperature, and 0.4 to 0.9 at 100 K.", "numerical_tests": "In tests on ten networks' cells, more k-points moved the value at 300 K by 1% or less, and the Born charges' forces by up to 3%. Twice the atoms raised silicon's by 11%. VASP's force constants, with our own sum, agreed within about 1% in one cell.", "at_300_k_w_per_m_k": 0.47, "its_standard_error_over_the_cells": 0.01, "by_cell_at_300_k_w_per_m_k": {"1": 0.451, "2": 0.53, "3": 0.444, "4": 0.482, "5": 0.444, "6": 0.471}, "thermal_diffusivity_at_300_k_mm2_per_s": 0.275, "by_temperature_w_per_m_k": {"100 K": 0.291, "150 K": 0.367, "200 K": 0.415, "250 K": 0.448, "300 K": 0.47, "400 K": 0.498, "500 K": 0.512, "600 K": 0.521}}, "minimum_thermal_conductivity": {"method": "Cahill and Pohl's formula, for comparison, with the speeds of sound from Voigt's averages of VASP's r²SCAN+rVV10 elastic constants. For those a learned potential proposed how the ions follow a strain.", "known_error": "For 17 films, the value at 300 K was a median 0.75 of the measured one, and 0.55 to 1.5 for eight in ten. It told them apart no better than one constant does.", "longitudinal_and_transverse_speeds_km_per_s": [6.1, 3.44], "at_300_k_w_per_m_k": 1.0, "at_high_temperature_w_per_m_k": 1.2}, "thermodynamics": {"method": "Our harmonic sums over the same r²SCAN+rVV10 modes of our DFT code, at constant volume.", "known_error": "They weren't checked against measurements. They leave out anharmonicity, expansion, the glass transition and the configurational entropy.", "heat_capacity_j_per_g_k": {"100 K": 0.336, "150 K": 0.521, "200 K": 0.683, "250 K": 0.812, "300 K": 0.911, "400 K": 1.04, "500 K": 1.13, "600 K": 1.19}, "vibrational_entropy_at_300_k_j_per_k_and_mole_of_atoms": 14.8, "zero_point_energy_mev_per_atom": 123.0}, "vibrations": {"method": "Our sums over the same harmonic r²SCAN+rVV10 modes and Allen–Feldman diffusivities of our DFT code, with the cells pooled. A participation ratio is 1 where all atoms share a mode's energy equally.", "known_error": "They weren't checked against measurements. In four cells of various glasses, VASP's wavenumbers agreed within about 5 cm⁻¹ (root mean square). So small a cell describes the lowest band poorly, and overstates a localised mode's participation ratio.", "columns": ["per cent of the modes", "their mean diffusivity in mm²/s", "per cent of the conductivity at 300 K", "their mean participation ratio at Γ", "per cent of the infrared intensity at Γ, by the Born charges of cells 2, 3, 4 and 6"], "by_wavenumber_per_cm": {"0 to 200": [22.8, 0.518, 68.5, 0.33, 1.5], "200 to 400": [15.7, 0.211, 16.7, 0.26, 2.1], "400 to 600": [27.7, 0.103, 11.2, 0.23, 16.2], "600 to 800": [15.6, 0.082, 3.5, 0.09, 34.7], "800 to 1000": [4.1, 0.01, 0.1, 0.03, 10.0], "1200 to 1400": [0.1, 0.0, 0.0, 0.01, 0.2], "1400 to 1600": [0.1, 0.026, 0.0, 0.01, 2.3], "1600 to 1800": [0.1, 0.012, 0.0, 0.01, 3.6], "2000 to 2200": [9.5, 0.006, 0.0, 0.02, 23.5], "2200 to 2400": [4.2, 0.008, 0.0, 0.02, 5.4]}}, "dielectric_response": {"method": "Perturbation theory in r²SCAN+rVV10 by our DFT code, on a shifted 2×2×2 mesh, with the ions' part from the harmonic modes at Γ. One soft mode can dominate that part in a cell, so these are medians over cells 2, 3, 4 and 6.", "known_error": "These weren't checked against measurements, and defect levels in a quenched cell's gap can inflate them. In 16 cells the electronic constant was a median 7% above that of a method in VASP, and the static one 11%.", "electronic_dielectric_constant": 8.57, "static_dielectric_constant": 10.2, "mean_born_charges_e": {"H": -0.56, "Si": 0.4}}, "run_times": ["r²SCAN+rVV10 relaxation, perturbation theory and Allen–Feldman sums in our DFT code, 2 runs (142 to 143 atoms): 1,533 to 1,747 s each on 16 vCPUs (AMD EPYC).", "r²SCAN+rVV10 relaxation, perturbation theory with a field and Allen–Feldman sums in our DFT code, 4 runs (143 atoms): 1,850 to 2,226 s each on 16 vCPUs (AMD EPYC)."]}